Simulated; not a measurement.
{"formula": "C14H14Mn2N2O16P2", "space_group": "P-1", "property": "refractive index and optical absorption", "method": {"name": "r²SCAN+rVV10 by independent particles, moved to HSE06's gap, without excitons, local fields, phonons or spin–orbit coupling", "program": "dft", "known_error": "We have no test on magnets, and in our tests on 54 other crystals with direct gaps over 1.2 eV, it missed the refractive index measured below the gap by 3% on average."}, "notes": ["HSE06 can hold up moments and open a false gap in a compound that is really a metal, as many with one d electron or a mixed valence are.", "The onsets share the error of HSE06's gap. In our tests on eight chalcogenides of divalent manganese, HSE06 missed the measured gap by 0.3 eV on average, and was about 1 eV too narrow in the one oxide.", "The remaining notes are on the crystal's structure and ground state.", "Without a U, the gap in r²SCAN+rVV10 of a compound with moments on an open d shell can be several times too narrow.", "r²SCAN+rVV10 can choose the wrong magnetic order, or give one to a crystal that really has none."], "caution": "Some of these results are doubtful; see the notes after them.", "structure": {"cell": {"a": 5.988, "b": 6.634, "c": 12.915, "alpha": 92.47, "beta": 95.69, "gamma": 106.72}, "sites": [["N", "2i", 0.0303, 0.2708, 0.4119], ["H", "2i", 0.0036, 0.8144, 0.206], ["H", "2i", 0.1242, 0.8151, 0.7393], ["H", "2i", 0.1753, 0.3502, 0.5664], ["H", "2i", 0.1941, 0.3562, 0.3862], ["H", "2i", 0.1939, 0.8331, 0.3649], ["H", "2i", 0.3883, 0.0764, 0.9177], ["H", "2i", 0.5069, 0.0124, 0.6847], ["Mn", "2i", 0.2211, 0.4046, 0.0377], ["C", "2i", 0.0173, 0.268, 0.515], ["C", "2i", 0.1534, 0.8272, 0.6581], ["C", "2i", 0.1905, 0.8362, 0.4483], ["C", "2i", 0.3643, 0.936, 0.6252], ["C", "2i", 0.3651, 0.4387, 0.7997], ["C", "2i", 0.3876, 0.9423, 0.5186], ["C", "2i", 0.4151, 0.4797, 0.2584], ["P", "2i", 0.2522, 0.9187, 0.0898], ["O", "2i", 0.129, 0.9468, 0.1877], ["O", "2i", 0.1362, 0.703, 0.0316], ["O", "2i", 0.1752, 0.3451, 0.7472], ["O", "2i", 0.2204, 0.4214, 0.2022], ["O", "2i", 0.261, 0.0977, 0.0198], ["O", "2i", 0.4014, 0.4729, 0.8982], ["O", "2i", 0.4443, 0.479, 0.3557], ["O", "2i", 0.4911, 0.0673, 0.8618]], "relaxed_in": "r²SCAN+rVV10", "starting_structure": "a measured one from the Crystallography Open Database"}, "values": {"refractive_index_at_long_wavelengths": 1.69, "electronic_permittivity": 2.85, "refractive_index_at_589_nm": 1.72, "refractive_index_at_589_nm_by_polarisation": {"at 18° from b": 1.53, "at 13° from c": 1.81, "at 39° from a": 1.82}, "birefringence_at_long_wavelengths": 0.282, "birefringence_at_589_nm": 0.295, "abbe_number": null, "onset_of_direct_absorption_at_1_per_μm_eV": 4.2, "onset_above_band_gap_eV": 2.2, "onset_of_direct_absorption_at_10_per_μm_eV": 5.29, "direct_absorption_at_589_nm_per_μm": 0.49, "efficiency_of_an_ideal_solar_cell_0.5_μm_thick_by_direct_absorption_percent": 5.9}, "ground_state": {"method": "r²SCAN+rVV10", "program": "dft", "energy_above_hull_meV_per_atom": 143, "magnetic_order": "antiferromagnetic"}, "notes_on_the_results": {"notes": ["Every transition is moved up by 1.65 eV, which makes the least direct gap 2.01 eV, as in HSE06. That is also its band gap, to within 0.02 eV.", "The transition across r²SCAN+rVV10's least direct gap is forbidden or nearly so: its Kane energy 2|p|²/m is under 0.01 eV. No transition at that point up to 3.0 eV higher has a mean Kane energy of 1 eV.", "Direct absorption that is under 1 per μm, but can still matter in a thick piece, begins at the least direct gap of 2.01 eV.", "Some polarisation reaches 1 per μm at 2.02 eV, but from 2.47 to 4.01 eV none does, and only at 5.42 eV do they all. The first polarisation lies at 24° from c and the last at 20° from b, 82° apart. In between, the strongest absorption falls back to 0.00 per μm, at 2.88 eV.", "Up to 9 eV, the mean ε₂, smoothed, has peaks of 3.1 at 5.5 eV and 2.2 at 7.7 eV.", "Light of 589 nm lies above the direct gap, so the index there is the real part of a complex one, which we haven't tested and which can change fast with the wavelength. The mean index doesn't rise from 656 nm to 486, where it is 1.72 and 1.71, so it has no Abbe number.", "Sunlight (AM1.5G) offers 14.7 mA/cm² above the band gap of 1.99 eV, of which a film 500 nm thick on a mirror, with no reflection at its front, absorbs 3.8. With only the radiative loss of a perfect absorber with that gap, a film's efficiency would be 5.9%. That is as uncertain as the absorption near the edge.", "The shift exceeds the gap that it corrects, so the strength of the absorption near the edge is uncertain. Where that absorption is strong, the index is uncertain too, even at long wavelengths. In a magnet one shift for all transitions is crude, and those within an ion's own shell, which colour many such crystals, are missing. Local fields would lower the index and the absorption most for light polarised perpendicular to its layers. In our tests on four layered semiconductors, that index less the one within the layers was 0.2 to 0.6 too high, so a large birefringence may be half the real one, and a small one many times too small or of the wrong sign.", "A weaker band lies below the main absorption, and the onset at 1 per μm may be either's."]}, "run_times": {"this_property": ["HSE06 single point with band energies (100 atoms, 6 k-points, bands at 6 k-points, spin-polarised): 2.3 min on 32 vCPUs (AMD EPYC).", "r²SCAN+rVV10 single point with independent-particle optics, 2 runs (100 atoms, 48 k-points, spin-polarised): 4.3 min (1 k-point for the optics, 130 empty bands) and 2.6 h (258 empty bands) on 16 vCPUs (AMD EPYC).", "Together these used 44 vCPU-hours."]}}